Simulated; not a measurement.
{"formula": "Zn3P2", "space_group": "P4_2/nmc", "property": "an insulator's optical gap, which is its quasiparticle gap less the exciton's binding", "method": {"name": "G₀W₀ with the Wannier–Mott model, starting from the crystal as relaxed in r²SCAN", "program": "dft", "as_run": ["Optical gap by G₀W₀, with the Wannier–Mott model in place of the Bethe–Salpeter equation, in the DFT code, from r²SCAN's states on its structure from r²SCAN. Spin–orbit coupling, phonons and the ions' screening are left out."], "by_quantity": ["optical gap: G₀W₀ and the Wannier–Mott model, for the lowest exciton, which may be dark or indirect; with the binding by the Wannier–Mott model"], "in_general": "The lowest singlet exciton's binding energy is taken off G₀W₀'s gap from r²SCAN, which copper can make 1 eV too low. Spin–orbit coupling, phonons and the ions' screening are left out. The result missed 45 measured optical gaps above 3 eV by 0.4 eV on average, against HSE06's 0.8. It was 0.3 eV too high in d⁰ and f⁰ oxides under 5 eV, probably partly because our basis is incomplete, and averaged 0.3 too low above 5 eV. The DFT code calculates the quasiparticle levels and solves the equation. Our own scripts extrapolate both in k-points and basis, subtract the binding from the gap, and use the Wannier–Mott formula for an exciton that is too wide.", "caveats": ["No parameter was fitted to measurement, but r²SCAN is G₀W₀'s usual start here because it came nearest to measured gaps in tests, which may have included this crystal."]}, "notes": ["Optical gap by G₀W₀, with the Wannier–Mott model in place of the Bethe–Salpeter equation, in the DFT code, from r²SCAN's states on its structure from r²SCAN. Spin–orbit coupling, phonons and the ions' screening are left out."], "values": {"optical_gap_by_G₀W₀_and_the_Wannier–Mott_model_in_eV": "1.2 (with the binding by the Wannier–Mott model)", "energy_of_the_lowest_direct_exciton_by_G₀W₀_and_the_Wannier–Mott_model_in_eV": 1.2, "excess_of_the_least_direct_gap_over_the_band_gap_by_G₀W₀_before_the_exciton_in_eV": 0, "binding_energy_of_the_exciton_that_the_optical_gap_counts_in_eV": "0.01 (by the Wannier–Mott model)", "band_gap_by_G₀W₀_before_the_exciton_in_eV": 1.21, "is_found_to_have_a_dark_or_weak_lowest_exciton_with_no_bright_line_within_0.4_eV_(counted_as_no_if_its_brightness_isn't_calculated)": false}, "structure": {"origin_choice": 2, "cell": {"a": 8.03, "c": 11.336}, "sites": [["Zn", "8g", 0.25, 0.0335, 0.1354], ["Zn", "8g", 0.25, 0.5029, 0.3972], ["Zn", "8g", 0.25, 0.5336, 0.8568], ["P", "4c", 0.75, 0.25, 0.0029], ["P", "4d", 0.25, 0.25, 0.4957], ["P", "8f", 0.0038, 0.9962, 0.25]], "relaxed_in": "r²SCAN", "starting_structure": "a measured one from the Crystallography Open Database"}, "notes_on_the_results": {"notes": ["Band gap by G₀W₀: 1.21 eV, direct, at Γ.", "The bands' curvature at r²SCAN's least direct gap suggests an exciton with a radius of 61 Å, too wide for the equation's k-meshes, so the equation wasn't tried. The Wannier–Mott model stands in, with r²SCAN's masses and an electronic permittivity of 11.64 by perturbation theory. It gives a binding energy of 0.01 eV. The exciton's brightness isn't calculated.", "Optical gap: 1.20 eV, with a numerical error of about 0.08 eV."], "on_the_method": {"caveats": ["The bands' curvature at r²SCAN's least direct gap suggests an exciton with a radius of 61 Å, too wide for the equation's k-meshes, so the equation wasn't tried. The Wannier–Mott model stands in, with r²SCAN's masses and an electronic permittivity of 11.64 by perturbation theory. It gives a binding energy of 0.01 eV."], "uncertainty_of_the_calculation": {"optical gap": "0.08 eV"}}}, "run_times": {"this_calculation": ["G₀W₀@r²SCAN quasiparticle energies with their ground state, 4 runs (40 atoms): from 2.2 min (1 k-point, 2,066 bands, 105 eV screening cutoff) to 12 min (1 k-point, 3,798 bands, 165 eV screening cutoff) on 16 vCPUs (AMD EPYC), summing to 31 min.", "G₀W₀@r²SCAN quasiparticle energies with their ground state (40 atoms, 1 k-point, 1,844 bands, 100 eV screening cutoff): 4.0 min on 4 vCPUs (AMD EPYC).", "G₀W₀@r²SCAN quasiparticle energies with their ground state (40 atoms, 1 k-point, 7,239 bands, 260 eV screening cutoff): 29 min on 60 vCPUs (AMD EPYC).", "r²SCAN single point with band energies (40 atoms, 36 k-points, bands at 1 k-point): 37 s on 4 vCPUs (Intel Xeon 6975P-C).", "r²SCAN single point with band energies (40 atoms, 64 k-points, bands at 53 k-points): 50 s on 16 vCPUs (AMD EPYC).", "r²SCAN DFPT permittivity and Born charges with their ground state (40 atoms, 108 k-points, 384-point k-mesh for the field's response in a reduced basis): 25 min on 32 vCPUs (AMD EPYC).", "Together these used 51 vCPU-hours."]}}